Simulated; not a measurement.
{"formula": "MnVCl4", "space_group": "Imma", "property": "magnetic ordering temperature, exchange couplings and magnons", "method": {"name": "r²SCAN+U (U = 1.7 eV on Mn and 1 eV on V) fit to collinear orders' energies, with a classical Monte Carlo", "program": "The DFT code and UppASD 6.0.2", "known_error": "On oxides and fluorides with a U it was mostly too low, and came within a quarter of the measured ordering temperature for 7 of 9 in our first test but only 1 of 11 in a second, where it gave 0.1 to 2 times the measured one, and it was far too high for a ferromagnetic iodide."}, "notes": ["These values belong to the calculated collinear order, which may well not be the real one, and another order would have others.", "The couplings are from the energies of collinear orders, with the relaxed crystal held. 23 runs were made, in cells of up to 24 atoms. The k-meshes have 18 to 45 points. The order's distortion, which is averaged out of the structure, is left out of these runs too. It lowers the calculated order, so the model can understate that order's stability and its ordering temperature.", "The model leaves out anisotropy, which can hold a collinear order against a small gain.", "The Curie–Weiss temperature is much rougher than an ordering temperature, and can have the wrong sign where couplings compete.", "A coupling's neighbours are the number of such pairs that an atom of its first site has, on average.", "With a U the couplings and magnons may still be too strong. Classical spins order too low, which can hide that in the temperature.", "The remaining notes are on the crystal's structure and ground state.", "In our tests on five chlorides and bromides, the gap in r²SCAN with a U was up to 1.5 eV too narrow.", "r²SCAN+U can choose the wrong magnetic order, or give one to a crystal that really has none."], "caution": "Some of these results are doubtful; see the notes after them.", "values": {"neel_temperature_K": null, "mean_field_temperature_K": null, "curie_weiss_temperature_K": -51, "model_keeps_the_order": false, "magnon_bandwidth_meV": null, "mean_spins_with_what_they_induce_μB": {"Mn": 5.0, "V": 3.0}, "chief_couplings": [{"pair": "V–V", "distance_Å": 3.62, "neighbours": 2, "spins": "opposed", "J_meV": -7.78}, {"pair": "V–V", "distance_Å": 6.39, "neighbours": 4, "spins": "parallel", "J_meV": -0.07}, {"pair": "V–V", "distance_Å": 7.23, "neighbours": 2, "spins": "parallel", "J_meV": -0.11}, {"pair": "V–V", "distance_Å": 7.34, "neighbours": 4, "spins": "opposed", "J_meV": -0.13}, {"pair": "V–V", "distance_Å": 7.34, "neighbours": 4, "spins": "opposed", "J_meV": -0.08}, {"pair": "Mn–V", "distance_Å": 3.67, "neighbours": 4, "spins": "half opposed", "J_meV": -2.44}, {"pair": "Mn–V", "distance_Å": 6.4, "neighbours": 4, "spins": "half opposed", "J_meV": -0.04}, {"pair": "Mn–Mn", "distance_Å": 3.71, "neighbours": 2, "spins": "parallel", "J_meV": 0.74}, {"pair": "Mn–Mn", "distance_Å": 7.23, "neighbours": 2, "spins": "parallel", "J_meV": -0.08}, {"pair": "Mn–Mn", "distance_Å": 7.34, "neighbours": 4, "spins": "opposed", "J_meV": -0.17}, {"pair": "Mn–Mn", "distance_Å": 7.34, "neighbours": 4, "spins": "opposed", "J_meV": -0.04}, {"pair": "Mn–Mn", "distance_Å": 7.42, "neighbours": 2, "spins": "parallel", "J_meV": -0.16}]}, "structure": {"cell": {"a": 7.232, "b": 7.42, "c": 10.395}, "sites": [["Mn", "4a", 0, 0, 0], ["V", "4c", 0.25, 0.25, 0.25], ["Cl", "8h", 0, 0.0157, 0.2451], ["Cl", "8i", 0.2416, 0.25, 0.0089]], "relaxed_in": "r²SCAN+U (U = 1.7 eV on Mn and 1 eV on V)", "starting_structure": "a calculated one from the Alexandria database"}, "ground_state": {"method": "r²SCAN+U", "program": "dft", "energy_above_hull_meV_per_atom": 1, "magnetic_order": "antiferromagnetic", "kind_of_order_is_decided_in_this_method": false}, "notes_on_the_results": {"notes": ["They are fitted to E = −Σ J e·e over pairs of unit vectors, so a positive J favours parallel spins. There are 15 couplings, out to 7.4 Å, which take in those of longer bonds. Of the couplings, 3 are too small to tell from none, and taken as none. The fit misses the energies by 0.02 meV per spin, where those energies span 14 meV per spin.", "All of one atom's couplings add up to: Mn +1.87, V +15.9 meV. In such a sum each counts as positive where it favours this order. In the model, parallel spins lie 14 meV per spin above this order, with the structure held.", "Cooled in UppASD, the model ends in a spiral or canted state, 0.77 meV per spin below this order. That gain is 14.8% of the cooled state's energy. In that state the Mn–V pairs at 3.67 Å that are parallel in this order have a mean cosine of −0.31, and the Mn–V pairs at 3.67 Å that are opposed in this order have a mean cosine of −0.31.", "In a classical Monte Carlo (UppASD) the cooled state orders at 8.3 K, against 62 K in mean field. Since that state isn't the collinear order that was calculated, neither of its temperatures is given as a value.", "With the same couplings, quantum spins that all had one S would have mean-field and Curie–Weiss temperatures (S + 1)/S times as large as these classical ones. But the model's moments differ in size, and if the real spins do too, no such factor holds.", "The remaining notes are on the crystal's structure and ground state.", "The magnetic order is undecided, since the lowest states are too close to rank with confidence.", "In its magnetic order, a distortion shifts atoms by up to 0.02 Å, which is averaged out in the structure that is given."]}, "run_times": {"this_property": ["r²SCAN+U single point, 14 runs (spin-polarised): from 14 s (12 atoms, 45 k-points) to 59 s (24 atoms, 18 k-points) on 4 vCPUs (Intel Xeon), summing to 8.5 min.", "r²SCAN+U single point, 9 runs (24 atoms, spin-polarised): from 12 s (24 k-points) to 34 s (18 k-points) on 16 vCPUs, summing to 2.7 min.", "UppASD, classical Heisenberg Monte Carlo temperature scan with the model's ground state (8 spins and 92 couplings per cell, supercells of some thousands of spins): 26 s on 16 vCPUs (Intel Xeon).", "Together these used 84 vCPU-minutes."]}}